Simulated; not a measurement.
{"formula": "K2VF5", "space_group": "Immm", "property": "relaxed structure and formation energy", "method": {"name": "r²SCAN+U (U = 1 eV on V)", "program": "dft", "known_error": "On oxides and halides with a U in our tests, it missed measured formation enthalpies by 0.03 eV per atom and volumes by 1% on average. Its competing phases and elements may have used any of our builds. Put on one zero, their energies agreed within 0.13 meV per atom in nine of ten, but about one magnetic run in fifty ended in another state."}, "notes": ["A learned potential took the relaxation's first steps, and DFT finished it. No distortion of lower symmetry was looked for, except any that an order of spins or orbitals brings, so the crystal may be unstable against one.", "The hull is built from a list of measured and predicted phases of these elements, in the same method. Most of those were relaxed by a learned potential and then loosely by DFT, which in a few left the potential's cell as it was.", "The energies of the metals with a U, and of O₂, F₂ and Cl₂, each have a shift that is fitted to measured formation enthalpies.", "In our tests on fluorides of Cr and Co, the method favoured the metal's higher valence by about 0.2 eV per metal atom, which bears on the energy above the hull.", "A label such as F1 counts that element's sites, in the structure's order.", "The formation energy is relative to bcc K, V's fitted energy and F₂'s fitted energy.", "Its gap is called direct or indirect in the zone of the magnetic cell, which is twice as large as the crystal's primitive cell and folds its bands.", "In our tests on five chlorides and bromides, the gap in r²SCAN with a U was up to 1.5 eV too narrow. We have tested no fluoride, whose gap may be several eV too narrow.", "r²SCAN+U can choose the wrong magnetic order, or give one to a crystal that really has none."], "caution": "Some of these results are doubtful; see the notes after them.", "structure": {"cell": {"a": 4.028, "b": 5.904, "c": 11.104}, "sites": [["K", "4i", 0, 0, 0.331], ["V", "2a", 0, 0, 0], ["F", "2b", 0, 0.5, 0.5], ["F", "8l", 0, 0.2275, 0.1235]], "relaxed_in": "r²SCAN+U (U = 1 eV on V)", "before_relaxation": {"source": "a calculated one from the Alexandria database", "space_group": "Immm", "cell": {"a": 4.09, "b": 6.018, "c": 11.378}, "sites": [["K", "4i", 0, 0, 0.3292], ["V", "2a", 0, 0, 0], ["F", "2b", 0, 0.5, 0.5], ["F", "8l", 0, 0.2276, 0.1231]]}}, "values": {"formation_energy_eV_per_atom": -3.19, "energy_above_hull_meV_per_atom": 5, "band_gap_eV": 1.98, "gap_is_direct": true, "least_direct_gap_eV": 1.98, "density_g_per_cm3": 2.82, "volume_Å3_per_atom": 16.51, "magnetic_order": "antiferromagnetic", "kind_of_order_is_decided_in_this_method": true, "net_moment_μB_per_formula_unit": 0.0, "dimensions_of_bonding": 3, "is_polar": false, "nearest_neighbours_Å": {"V–F": 1.92, "K–F": 2.63}, "neighbours": {"K": "6 F (4 at 2.63 and 2 at 2.67 Å) [distorted KF₆ trigonal prism; 2 more F at 3.50 Å]", "V": "6 F (4 at 1.92 and 2 at 2.01 Å) [VF₆ octahedron]", "F1": "2 V at 2.01 Å (180° apart)", "F2": "1 V at 1.92 Å and 3 K (2 at 2.63 and 1 at 2.67 Å)"}, "shortest_distances_of_other_pairs_Å": {"K–V": 3.68, "K–K": 3.75}, "lowest_mixture_of_other_formulas": [{"formula": "K5V3F14", "space_group": "P4/mnc", "share_of_atoms": 0.688, "formation_energy_eV_per_atom": -3.207, "structure_is_from": "the Materials Project"}, {"formula": "K3VF6", "space_group": "P2_1/c", "share_of_atoms": 0.312, "formation_energy_eV_per_atom": -3.169, "structure_is_by_analogy": true}], "energy_above_that_mixture_meV_per_atom": 5}, "notes_on_the_results": {"notes": ["Through its 6 F, V shares corners with 2 V (V–F–V 180°). That count leaves out K.", "Another structure of this formula, one built by analogy with a form of Li₂VF₅, in space group C2/c, lies 3 meV per atom below the crystal, which counts as a tie, and has nearly the same volume.", "Occupations of the d shells' natural orbitals, out of 1 for each spin, with U = 1 eV on V: V, majority 0.99 × 2, 0.23, 0.16, 0.12 and minority 0.19, 0.15, 0.10, 0.07 × 2.", "The electrons with a U may settle in several states, and this is the lowest that a search found in this cell."]}, "run_times": {"relaxation_and_ground_state": ["The learned potential PET-OMat, first guess at the structure, which DFT may not use (8 atoms): 11 s on 4 vCPUs (Intel Xeon).", "r²SCAN+U single point, 15 runs: from 3 s (8 atoms, 48 k-points, light settings) to 19 s (16 atoms, 32 k-points, spin-polarised, light settings) on 4 vCPUs, summing to 2.4 min.", "r²SCAN+U single point (16 atoms, 216 k-points, spin-polarised): 10 s on 16 vCPUs (AMD EPYC).", "r²SCAN+U search for the lowest filling of the orbitals, 2 runs (spin-polarised, light settings): 14 s (16 atoms, 18 k-points) and 85 s (8 atoms, 32 k-points) on 4 vCPUs (Intel Xeon).", "r²SCAN+U relaxation (8 atoms, 64 k-points, spin-polarised, 6 steps): 20 s on 4 vCPUs (Intel Xeon).", "r²SCAN+U relaxation (16 atoms, 216 k-points, spin-polarised, 4 steps): 27 s on 16 vCPUs (AMD EPYC).", "r²SCAN+U single point with band energies, 2 runs (16 atoms, 216 k-points, spin-polarised): 17 s (bands at 21 k-points) and 74 s (bands at 88 k-points) on 16 vCPUs.", "Together these used 52 vCPU-minutes."]}}